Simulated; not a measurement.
{"formula": "Nb3Cr3N", "space_group": "Fd-3m", "property": "magnetocrystalline anisotropy and orbital moments", "method": {"name": "r²SCAN with spin–orbit coupling, by second variation with a local stand-in for r²SCAN's exchange–correlation kernel in the spins' response", "program": "dft", "known_error": "We haven't tested its orbital moments against measurements."}, "notes": ["Orbital moments are means over a site's atoms, within atomic spheres, in second variation, and positive where parallel to the atom's spin.", "The finest k-mesh has 125 points, with 204 empty bands and a smearing of 0.1 eV.", "The remaining notes are on the crystal's structure and ground state.", "r²SCAN can give a metal moments that are too large, or that the real one lacks, and can choose the wrong order.", "r²SCAN puts the magnetic metals Cr, Fe and Co too low in energy beside many of their compounds, so this crystal's energy above the hull may be too high."], "values": {"anisotropy_constant_MJ_per_m3": null, "spin_magnetisation_T": 0.08, "orbital_moments_μB": {"spins along a": {"Cr1": -0.008, "Cr2": -0.023}}}, "structure": {"origin_choice": 2, "cell": {"a": 11.461}, "sites": [["Nb", "48f", 0.4326, 0.125, 0.125], ["Cr", "16c", 0, 0, 0], ["Cr", "32e", 0.2039, 0.2039, 0.2039], ["N", "16d", 0.5, 0.5, 0.5]], "relaxed_in": "r²SCAN", "starting_structure": "a calculated one from the Materials Project"}, "ground_state": {"method": "r²SCAN", "program": "dft", "energy_above_hull_meV_per_atom": 107, "magnetic_order": "ferrimagnetic"}, "notes_on_the_results": {"notes": ["In the calculated order, spins are opposed in all of the Cr1–Cr2 pairs at 2.45 Å and in none of the Cr2–Cr2 pairs at 2.56 Å. An element's sites are numbered as they come in the structure. The real crystal's pattern can be another.", "Spin–orbit coupling is added to the collinear state by second variation. In r²SCAN the spin moments within atomic spheres are Nb −0.05, Cr1 −1.08, Cr2 0.95 μB.", "The crystal and its order are cubic, so to second order in the coupling no direction is favoured. The fourth-order constant that is left isn't calculated. In a metal it is usually some hundredths of a MJ/m³, but can be much more where an atom has a large orbital moment."]}, "run_times": {"this_property": ["r²SCAN single point with force-theorem magnetic anisotropy (28 atoms, 5×5×5 k-mesh, spin-polarised): 68 s on 16 vCPUs (AMD EPYC)."]}}